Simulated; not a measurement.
{"formula": "C13H19ClO4", "space_group": "P2_1", "property": "relaxed structure and formation energy", "method": {"name": "r²SCAN+rVV10", "program": "dft", "known_error": "On molecular and organic crystals with hydrogen in our tests, none with a Hubbard U, it put 14 formation energies 0.1 eV per atom below their measured enthalpies, and made volumes 5% too small, on average. Its competing phases and elements may have used any of our builds. Put on one zero, their energies agreed within 0.13 meV per atom in nine of ten, but about one magnetic run in fifty ended in another state."}, "notes": ["The hull is built from a list of measured and predicted phases of these elements, in the same method. Most of those were relaxed by a learned potential and then loosely by DFT, which in a few left the potential's cell as it was.", "The formation energy leaves out zero-point energy, which matters with so much hydrogen.", "The cohesive energy is relative to free atoms, and not to free molecules.", "An organic compound can lie far above the hull and still keep, since its bonds change only over high barriers.", "The groups are judged by their atoms' distances, and leave out bonds to metals.", "A label such as C1 counts that element's sites, in the structure's order.", "The formation energy is relative to graphite, H₂ molecules, O₂ molecules and Cl₂ molecules.", "Our list of phases has no other structure of this formula, so none was compared.", "In a crystal of molecules, the gap in r²SCAN+rVV10 was typically 35 to 45% narrower than by G₀W₀ in our tests."], "values": {"formation_energy_eV_per_atom": -0.281, "energy_above_hull_meV_per_atom": 201, "cohesive_energy_eV_per_atom": 4.53, "band_gap_eV": 4.59, "gap_is_direct": true, "least_direct_gap_eV": 4.59, "density_g_per_cm3": 1.42, "volume_Å3_per_atom": 8.66, "magnetic_order": "none", "covalent_groups_of_non_metals_per_formula_unit": {"C13H19ClO4": 1}, "dimensions_of_bonding": 0, "is_polar": true, "nearest_neighbours_Å": {"C–H": 1.09, "C–C": 1.33, "C–O": 1.42, "C–Cl": 1.82}, "neighbours": {"C1": "1 H at 1.09 Å, 2 C at 1.49 and 1.53 Å (C–C–C 112°) and 1 Cl at 1.82 Å", "C2": "1 H at 1.09 Å and 2 C at 1.33 and 1.49 Å (C–C–C 121°)", "C3, C6 and C10": "1 H at 1.09 to 1.10 Å, 1 O at 1.42 to 1.43 Å and 2 C at 1.50 to 1.53 Å", "C4": "3 C (1 at 1.33 and 2 at 1.50 Å)", "C5, C9, C12 and C13": "3 H at 1.09 Å and 1 C at 1.51 to 1.52 Å", "C7": "2 H at 1.09 and 1.10 Å (107° apart), 1 O at 1.42 Å and 1 C at 1.50 Å (O–C–C 111°)", "C8 and C11": "2 O at 1.42 to 1.45 Å and 2 C at 1.51 to 1.52 Å", "H1, H2, H3, H4, H5, H6, H7, H8, H9, H10, H11, H12, H13, H14, H15, H16, H17, H18 and H19": "1 C at 1.09 to 1.10 Å", "O1, O2, O3 and O4": "2 C at 1.42 to 1.45 Å (106 to 115° apart)", "Cl": "1 C at 1.82 Å"}, "lowest_mixture_of_other_formulas": [{"formula": "(H3O)Cl·3H2O", "space_group": "P2_1", "share_of_atoms": 0.378, "formation_energy_eV_per_atom": -1.045, "structure_is_by_analogy": true}, {"formula": "CH4", "space_group": "I-43m", "share_of_atoms": 0.338, "formation_energy_eV_per_atom": -0.258, "structure_is_from": "the Materials Project"}, {"formula": "C", "share_of_atoms": 0.284}], "energy_above_that_mixture_meV_per_atom": 201}, "structure": {"cell": {"a": 5.385, "b": 9.364, "c": 12.711, "beta": 90.83}, "sites": [["C", "2a", 0.0105, 0, 0.2386], ["C", "2a", 0.0292, 0.4098, 0.8565], ["C", "2a", 0.0371, 0.9109, 0.3386], ["C", "2a", 0.1617, 0.2899, 0.8524], ["C", "2a", 0.1826, 0.3851, 0.4209], ["C", "2a", 0.1701, 0.2994, 0.6521], ["C", "2a", 0.2195, 0.2022, 0.9481], ["C", "2a", 0.229, 0.4642, 0.5234], ["C", "2a", 0.2591, 0.8549, 0.8181], ["C", "2a", 0.2789, 0.2367, 0.7536], ["C", "2a", 0.334, 0.0083, 0.8375], ["C", "2a", 0.3772, 0.5993, 0.5095], ["C", "2a", 0.3876, 0.5239, 0.1435], ["H", "2a", 0.0469, 0.9467, 0.0695], ["H", "2a", 0.0986, 0.2806, 0.4341], ["H", "2a", 0.0578, 0.448, 0.3709], ["H", "2a", 0.0917, 0.2257, 1.0116], ["H", "2a", 0.1037, 0.2097, 0.6037], ["H", "2a", 0.0579, 0.8474, 0.8098], ["H", "2a", 0.1379, 0.5782, 0.7517], ["H", "2a", 0.2216, 0.8624, 0.3408], ["H", "2a", 0.358, 0.3697, 0.3805], ["H", "2a", 0.2883, 0.4838, 0.2115], ["H", "2a", 0.2906, 0.6677, 0.4501], ["H", "2a", 0.3215, 0.7879, 0.8835], ["H", "2a", 0.3316, 0.462, 0.0744], ["H", "2a", 0.3282, 0.6338, 0.1305], ["H", "2a", 0.344, 0.8168, 0.746], ["H", "2a", 0.4083, 0.2259, 0.9773], ["H", "2a", 0.3904, 0.6572, 0.5837], ["H", "2a", 0.4774, 0.2649, 0.7557], ["H", "2a", 0.4356, 0.0726, 0.5157], ["O", "2a", -0.0085, 0.4959, 0.5702], ["O", "2a", 0.1961, 0.0536, 0.9263], ["O", "2a", 0.2529, 0.0847, 0.7462], ["O", "2a", 0.3559, 0.3773, 0.5986], ["Cl", "2a", 0.2884, 0.1074, 0.2222]], "relaxed_in": "r²SCAN+rVV10", "before_relaxation": {"source": "a measured one from the Crystallography Open Database", "space_group": "P2_1", "cell": {"a": 5.513, "b": 9.654, "c": 13, "beta": 90.16}, "sites": [["C", "2a", 0.0064, 0, 0.2345], ["C", "2a", 0.0252, 0.4096, 0.857], ["C", "2a", 0.0252, 0.9191, 0.3331], ["C", "2a", 0.1537, 0.2946, 0.8535], ["C", "2a", 0.1568, 0.3842, 0.4312], ["C", "2a", 0.1634, 0.3033, 0.6571], ["C", "2a", 0.2078, 0.2069, 0.9457], ["C", "2a", 0.2314, 0.4592, 0.5288], ["C", "2a", 0.2714, 0.8737, 0.8174], ["C", "2a", 0.2723, 0.2456, 0.7556], ["C", "2a", 0.3355, 0.0227, 0.8372], ["C", "2a", 0.3935, 0.5789, 0.5085], ["C", "2a", 0.3941, 0.5407, 0.143], ["H", "2a", 0.0479, 0.935, 0.0814], ["H", "2a", 0.0529, 0.3079, 0.4483], ["H", "2a", 0.0717, 0.4471, 0.3867], ["H", "2a", 0.0929, 0.2286, 0.9997], ["H", "2a", 0.0937, 0.227, 0.6169], ["H", "2a", 0.1005, 0.8662, 0.8042], ["H", "2a", 0.1356, 0.5607, 0.7607], ["H", "2a", 0.1881, 0.8791, 0.3387], ["H", "2a", 0.2987, 0.3502, 0.3968], ["H", "2a", 0.3048, 0.5102, 0.2021], ["H", "2a", 0.3129, 0.6432, 0.4637], ["H", "2a", 0.3129, 0.819, 0.8766], ["H", "2a", 0.3474, 0.4867, 0.0842], ["H", "2a", 0.3596, 0.6366, 0.1301], ["H", "2a", 0.3598, 0.8407, 0.7588], ["H", "2a", 0.369, 0.2288, 0.971], ["H", "2a", 0.4326, 0.6239, 0.5723], ["H", "2a", 0.444, 0.2716, 0.7581], ["H", "2a", 0.4601, 0.0468, 0.5235], ["O", "2a", 0.0189, 0.5037, 0.5801], ["O", "2a", 0.1949, 0.063, 0.9232], ["O", "2a", 0.2572, 0.0975, 0.7491], ["O", "2a", 0.3482, 0.3683, 0.5986], ["Cl", "2a", 0.2723, 0.1079, 0.2193]]}}, "measured": ["Measured at an unlisted temperature: a = 5.513 Å, b = 9.654 Å, c = 13.000 Å and β = 90.16° (Journal of the American Chemical Society, 2004; COD 4113258). The relaxed volume is 7.4% smaller. In the measured cell, the relaxed fractional coordinates put every atom but H within 0.26 Å of its measured place, and every H within 0.46 Å. A measured place of H is often rough, above all where it was found with X-rays, which hardly see H and put it too near the atom that it is bonded to."], "notes_on_the_results": {"notes": ["DFT reaches this structure both by itself and after a learned potential has taken the relaxation's first steps. No distortion of lower symmetry was looked for, except any that an order of spins or orbitals brings, so the crystal may be unstable against one.", "Its volume ends 7% smaller than in the measured structure from which it began. The calculation leaves out thermal and zero-point expansion.", "The strongest bonds, judged by their lengths, form separate C₁₃H₁₉O₄Cl groups, and the shortest contact between those is H–O at 2.24 Å. Between atoms other than H it is C–O at 3.27 Å.", "No moments survive from a start with parallel spins.", "The band gap is direct, at the zone-boundary point k = (0.5, 0, 0). The valence bands are as high at a point near k = (0.39, 0, 0.13), to within 0.01 eV. Here k is in the reciprocal axes of the conventional cell."]}, "run_times": {"relaxation_and_ground_state": ["The learned potential PET-MAD, first guess at the structure, which DFT may not use (74 atoms): 1.8 min on 4 vCPUs (AMD EPYC).", "r²SCAN+rVV10 single point, 2 runs (74 atoms, 16 k-points, spin-polarised): 17 to 21 s each on 16 vCPUs (AMD EPYC).", "r²SCAN+rVV10 relaxation, 4 runs (74 atoms): from 21 s (60 k-points, 2 steps) to 39 s (16 k-points, 13 steps) on 16 vCPUs (AMD EPYC), summing to 1.9 min.", "r²SCAN+rVV10 single point with band energies, 4 runs (74 atoms, 16 k-points): from 12 s (bands at 10 k-points) to 36 s (bands at 54 k-points) on 16 vCPUs (AMD EPYC), summing to 96 s.", "Together these used 73 vCPU-minutes."]}}